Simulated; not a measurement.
{"formula": "CrIr8", "space_group": "I4/mmm", "property": "magnetic moments under pressure", "method": {"name": "r²SCAN, from cells of slightly less and more volume with the shape and atoms relaxed, at 0 K", "program": "dft", "known_error": "In our tests of r²SCAN on three strongly magnetic metals, the net moment's fall with pressure was within 12% of the measured one in two of them, but three times too small in YFe₂, and in 29 crystals whose d ln m/d ln V was 1 or more, another meta-GGA found no magnetic order in half, and typically differed by a factor of two in the rest."}, "notes": ["The values leave out spin–orbit coupling.", "The remaining notes are on the crystal's structure and ground state.", "r²SCAN puts the magnetic metals Cr, Fe and Co too low in energy beside many of their compounds, so one that has been made can seem unstable, most of all where that element is among its competing phases.", "r²SCAN can give a metal moments that are too large, or that the real one lacks, and can choose the wrong order."], "values": {"log_moment_slope_with_log_volume": 3.94, "hydrostatic_bulk_modulus_GPa": 341}, "structure": {"cell": {"a": 8.122, "c": 3.822}, "sites": [["Cr", "2a", 0, 0, 0], ["Ir", "8h", 0.3368, 0.3368, 0], ["Ir", "8i", 0.3308, 0, 0]], "relaxed_in": "r²SCAN", "starting_structure": "a calculated one, made by putting other elements into a structure from the Materials Project or the Crystallography Open Database and relaxing it with the learned potential PET-OMat"}, "ground_state": {"method": "r²SCAN", "program": "dft", "energy_above_hull_meV_per_atom": 33, "magnetic_order": "ferrimagnetic"}, "notes_on_the_results": {"notes": ["With 2% less and more volume (steps of 0.02 in ln V), and the shape and atoms relaxed, in the same magnetic order, the pressure changes by +7.18 and −6.47 GPa, which is a bulk modulus of 341 GPa. Each 1% of volume changes a by 0.34% and c by 0.32%.", "The integral of the spin density's size, which is 0.43 μB per atom, changes by −7.94% when squeezed and by +7.81% when stretched, so d ln m/d ln V is 3.94. The net moment changes by −0.002 and −0.005 μB per formula unit."]}, "run_times": {"this_property": ["r²SCAN relaxation in a fixed cell, 5 runs (9 atoms, 648 k-points, spin-polarised): from 11 s (1 step) to 33 s (4 steps) on 16 vCPUs (Intel Xeon), summing to 2.0 min."]}}